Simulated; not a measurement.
{"material": "Cr(110) on LaPO₄(001) (monazite structure)", "family": "metal films on oxides and halides", "design": {"metal": "Cr(110)", "substrate": "LaPO4(001)"}, "interface": "Cr(110) on LaPO₄(001) (monazite structure)", "metal_structure": "bcc", "model": "A clean film on a clean face, at 0 K. It is strained to a common cell with at least six of its atoms to a layer, and never to a smaller one or a multiple of that, even where the two lattices match, so it usually meets the face at many different sites. The work of adhesion is the work to part them, or twice the metal's surface energy if that is less. The contact angle follows from it by the Young–Dupré equation.", "method": "r²SCAN+rVV10 with PAW at 450 eV, in our DFT code. The learned potential PET-MAD searched for the face's reconstruction and the film's placing, and DFT relaxed the lowest that it found, with the ceramic's lower half held and the film's outer layers rigid. There is no dipole correction. Each material's crystal and surface energy, and an insulator's band edges, were calculated once beforehand, and aren't among this design's timed runs.", "check_against_measurements": {"summary": "The work of adhesion was compared with published wetting, mostly read at second hand (Harding 1970, Ogino 1973, Li 1992, Gladkikh 2015, and others). Nearly all is of liquid drops, whose works were divided by 0.78, the median ratio of the liquids' measured tensions to the calculated surface energies. On 46 pairs, changes were 0.73 J/m² off, against 0.84 for predicting none, but changes of substrate alone were no better than predicting none, and Fe, Co and Ni on silica came out about 1 J/m² too low. So the least change is supported only for a change of metal. A single contact angle, fitted to all pairs, does better, at 0.60. Pairs that reacted in the laboratory were left out, though some are allowed here, such as Ti on MgO. The angle was not scored, and the height and the barrier are unchecked. Three pairs that were found later, on Y₂O₃ and BaTiO₃, were missed by 0.4 to 0.6 J/m², and leave those figures nearly as they are. Only 16 of the listed crystals were compared, so the rest are unchecked, as are films of Sb, Bi and compounds.", "properties": {"work of adhesion": {"bar": "missed, with an error in a change of 0.73 J/m² where at most 0.45 was allowed, and 73% of signs right where 80% were needed", "least_change_taken_as_resolved": "0.8 J/m²"}}, "failed": {"a work of adhesion's change between two substrates": "an error in a change of 0.68 J/m², against a bar of 0.45 and 0.60 for predicting no change"}}, "known_limit": "The work to part is the strained film's, while the metal's surface energy is the unstrained one. The contact angle, the cap on the work of adhesion and any interface energy therefore mix the two, and may be biased where the strain changes the film's area by over 5%, as it does in this cell. The size of that bias wasn't calculated.", "warnings": ["This method makes chromium far too magnetic, with 2.4 to 2.8 μB inside test films and a lattice constant of 2.945 Å in our DFT code, and 2.7 μB and 2.950 Å for the crystal in VASP, against a measured 0.62 μB and 2.884 Å (as quoted by Harris-Lee et al. 2021, arXiv:2103.02532). Held nonmagnetic, in cells of other strains, its surface energy was a quarter higher, and its work to part about 0.1 J/m² higher on three oxides and 1.0 higher on one nitride. So its values needn't be real chromium's.", "The pair was screened for reactions by a potential with no spin, which can miss this metal's."], "work_of_adhesion_J_per_m2": 1.25, "work_to_part_J_per_m2": 1.25, "work_to_part_before_sides_relax_J_per_m2": 1.71, "work_to_part_by_PET_MAD_J_per_m2": 0.93, "given_back_as_sides_relax_J_per_m2": {"film": 0.11, "ceramic": 0.35}, "contact_angle_degrees": 127, "metal_surface_energy_J_per_m2": 3.13, "ceramic_surface_energy_mean_of_both_faces_J_per_m2": 0.88, "first_layer_above_highest_ceramic_atom_angstrom": 1.58, "first_layer_to_nearest_ceramic_atom": {"Cr–O": {"least_angstrom": 2.02, "mean_angstrom": 2.65, "film_atoms": 24, "film_atoms_near_the_least": 12, "near_means_within_angstrom": 0.35}, "Cr–P": {"least_angstrom": 3.08, "mean_angstrom": 3.68, "film_atoms": 24, "film_atoms_near_the_least": 9, "near_means_within_angstrom": 0.35}, "Cr–La": {"least_angstrom": 3.24, "mean_angstrom": 3.69, "film_atoms": 24, "film_atoms_near_the_least": 10, "near_means_within_angstrom": 0.35}}, "in_the_top_angstrom_of_a_cell_of_the_bare_face": "3 O and 1 P", "area_angstrom2": 137.6, "film_principal_strains": [-0.0204, -0.0455], "angle_as_laid_between_film_shortest_in_plane_bond_and_face_shortest_repeat_degrees": 0.0, "k_mesh": [4, 2, 1], "electron_barrier_with_HSE06_edges_eV": 2.83, "ceramic_HSE06_gap_on_its_mesh_eV": 7.56, "barrier_range_over_the_middle_atoms_eV": 0.3, "barrier_definition": "The bulk's HSE06 conduction edge, lined up on the electrostatic potential at the slab's middle atoms, less the slab's r²SCAN+rVV10 Fermi level. The range is the span of those atoms' line-ups. That span is between single sites of a thin, relaxed slab, and isn't the mean's error. In 173 test designs the innermost atoms alone moved the mean by at most about 0.25 eV.", "bulk_HSE06_and_r2SCAN_edges_seconds_on_16_CPUs": 391, "crystals": ["LaPO₄ is indexed in P21/c, with a = 6.492 Å, b = 7.067 Å, c = 8.277 Å, β = 126.6°, as DFT relaxed it. It started from the Crystallography Open Database's entry 9001647, which PET-MAD relaxed first."], "structure_relaxed_by_PET_MAD": {"cell_angstrom": [[0.0, 7.067, 0.0], [-19.477, 0.0, 0.0], [0.0, 0.0, 31.568]], "elements": ["O", "O", "O", "O", "O", "O", "O", "O", "O", "P", "P", "P", "La", "La", "La", "O", "O", "O", "O", "O", "O", "La", "La", "La", "P", "P", "P", "O", "O", "O", "O", "O", "O", "O", "O", "O", "O", "O", "O", "O", "O", "O", "O", "O", "O", "P", "P", "P", "La", "La", "La", "O", "O", "O", "O", "O", "O", "La", "La", "La", "P", "P", "P", "O", "O", "O", "O", "O", "O", "O", "O", "O", "O", "O", "O", "O", "O", "O", "O", "O", "O", "P", "P", "P", "La", "La", "La", "O", "O", "O", "O", "O", "O", "La", "La", "La", "P", "P", "P", "O", "O", "O", "O", "O", "O", "O", "O", "O", "O", "O", "O", "O", "O", "O", "O", "O", "O", "P", "P", "P", "La", "La", "La", "O", "O", "O", "O", "O", "O", "La", "La", "La", "P", "P", "P", "O", "O", "O", "O", "O", "O", "O", "O", "O", "Cr", "Cr", "Cr", "Cr", "Cr", "Cr", "Cr", "Cr", "Cr", "Cr", "Cr", "Cr", "Cr", "Cr", "Cr", "Cr", "Cr", "Cr", "Cr", "Cr", "Cr", "Cr", "Cr", "Cr", "Cr", "Cr", "Cr", "Cr", "Cr", "Cr", "Cr", "Cr", "Cr", "Cr", "Cr", "Cr", "Cr", "Cr", "Cr", "Cr", "Cr", "Cr", "Cr", "Cr", "Cr", "Cr", "Cr", "Cr", "Cr", "Cr", "Cr", "Cr", "Cr", "Cr", "Cr", "Cr", "Cr", "Cr", "Cr", "Cr", "Cr", "Cr", "Cr", "Cr", "Cr", "Cr", "Cr", "Cr", "Cr", "Cr", "Cr", "Cr", "Cr", "Cr", "Cr", "Cr", "Cr", "Cr", "Cr", "Cr", "Cr", "Cr", "Cr", "Cr", "Cr", "Cr", "Cr", "Cr", "Cr", "Cr", "Cr", "Cr", "Cr", "Cr", "Cr", "Cr"], "positions_angstrom": [[-9.239, 4.569, 5.5], [-2.747, 4.569, 5.5], [-15.731, 4.569, 5.5], [-11.326, 5.979, 6.173], [-4.834, 5.979, 6.173], [-17.819, 5.979, 6.173], [-9.364, 1.461, 6.116], [-2.872, 1.461, 6.116], [-15.857, 1.461, 6.116], [-10.376, 4.799, 6.497], [-3.884, 4.799, 6.497], [-16.868, 4.799, 6.497], [-7.214, 4.774, 6.806], [-0.722, 4.774, 6.806], [-13.706, 4.774, 6.806], [-7.358, 0.094, 6.893], [-0.865, 0.094, 6.893], [-13.85, 0.094, 6.893], [-11.381, 3.61, 6.661], [-4.889, 3.61, 6.661], [-17.873, 3.61, 6.661], [-11.499, 1.177, 7.192], [-5.006, 1.177, 7.192], [-17.991, 1.177, 7.192], [-8.37, 1.218, 7.222], [-1.877, 1.218, 7.222], [-14.862, 1.218, 7.222], [-9.584, 5.051, 7.824], [-3.092, 5.051, 7.824], [-16.076, 5.051, 7.824], [-7.445, 2.432, 7.559], [-0.953, 2.432, 7.559], [-13.938, 2.432, 7.559], [-9.191, 0.913, 8.509], [-2.699, 0.913, 8.509], [-15.684, 0.913, 8.509], [-11.841, 6.437, 8.881], [-5.349, 6.437, 8.881], [-18.333, 6.437, 8.881], [-7.199, 4.799, 9.354], [-0.707, 4.799, 9.354], [-13.692, 4.799, 9.354], [-11.81, 2.118, 9.42], [-5.318, 2.118, 9.42], [-18.302, 2.118, 9.42], [-12.818, 5.946, 9.961], [-6.325, 5.946, 9.961], [-19.31, 5.946, 9.961], [-9.619, 5.952, 10.063], [-3.127, 5.952, 10.063], [-16.112, 5.952, 10.063], [-9.879, 3.492, 10.309], [-3.387, 3.492, 10.309], [-16.372, 3.492, 10.309], [-7.325, 7.02, 10.408], [-0.832, 7.02, 10.408], [-13.817, 7.02, 10.408], [-7.633, 2.402, 10.437], [-1.141, 2.402, 10.437], [-14.126, 2.402, 10.437], [-10.909, 2.398, 10.63], [-4.416, 2.398, 10.63], [-17.401, 2.398, 10.63], [-11.915, 5.467, 11.097], [-5.423, 5.467, 11.097], [-18.407, 5.467, 11.097], [-10.082, 1.175, 11.101], [-3.589, 1.175, 11.101], [-16.574, 1.175, 11.101], [-11.887, 2.762, 11.758], [-5.395, 2.762, 11.758], [-18.379, 2.762, 11.758], [-7.854, 4.289, 12.142], [-1.374, 4.313, 12.115], [-14.329, 4.303, 12.146], [-9.697, 5.86, 12.792], [-3.225, 5.865, 12.798], [-16.17, 5.887, 12.772], [-7.843, 1.509, 12.79], [-1.374, 1.514, 12.723], [-14.339, 1.52, 12.813], [-8.818, 4.674, 13.281], [-2.337, 4.674, 13.258], [-15.3, 4.699, 13.274], [-12.096, 4.67, 13.401], [-5.617, 4.655, 13.386], [-18.587, 4.676, 13.376], [-12.426, 0.054, 13.608], [-5.935, 0.042, 13.622], [-18.918, 0.069, 13.546], [-9.819, 3.562, 13.656], [-3.337, 3.559, 13.617], [-16.315, 3.591, 13.621], [-10.141, 1.105, 13.782], [-3.659, 1.106, 13.742], [-16.627, 1.126, 13.745], [-6.941, 1.157, 13.969], [-0.459, 1.166, 13.892], [-13.419, 1.17, 13.978], [-7.896, 5.034, 14.453], [-1.42, 5.021, 14.435], [-14.396, 5.058, 14.461], [-12.526, 2.357, 14.452], [-6.068, 2.349, 14.463], [-19.097, 2.376, 14.391], [-7.915, 0.785, 15.108], [-1.432, 0.778, 15.023], [-14.357, 0.825, 15.158], [-10.44, 6.16, 15.469], [-3.87, 6.159, 15.579], [-16.878, 6.22, 15.458], [-12.19, 4.625, 16.407], [-5.719, 4.688, 16.403], [-18.77, 4.765, 16.234], [-10.386, 1.928, 16.186], [-3.796, 1.961, 16.054], [-16.91, 2.094, 15.997], [-11.347, 5.892, 16.686], [-4.856, 5.932, 16.74], [-17.882, 5.986, 16.601], [-8.126, 5.926, 16.81], [-1.637, 5.969, 16.731], [-14.686, 5.94, 16.857], [-8.495, 3.476, 16.848], [-2.014, 3.538, 16.938], [-14.94, 3.459, 16.841], [-12.387, 7.002, 16.905], [-5.863, 7.083, 16.853], [-18.874, 7.141, 16.749], [-12.73, 2.323, 17.051], [-6.18, 2.372, 17.086], [-19.217, 2.436, 16.949], [-9.426, 2.352, 17.282], [-2.9, 2.328, 17.222], [-16.051, 2.465, 17.202], [-10.36, 5.765, 17.867], [-4.01, 5.782, 18.028], [-17.01, 5.787, 17.846], [-8.511, 1.198, 17.773], [-1.931, 1.204, 17.684], [-15.38, 1.196, 17.784], [-10.362, 2.755, 18.483], [-3.933, 2.543, 18.358], [-17.078, 3.078, 18.193], [-8.154, 8.118, 19.836], [-13.141, 8.232, 20.146], [-9.987, 5.853, 19.904], [-26.222, 10.587, 20.137], [-18.097, 8.113, 20.111], [-14.742, 5.886, 20.143], [-11.6, 10.577, 20.062], [-22.917, 8.273, 20.053], [-19.724, 5.884, 20.045], [-16.346, 10.55, 20.048], [-24.57, 5.816, 19.921], [-21.125, 10.633, 20.069], [-9.081, 10.575, 20.049], [-13.988, 10.609, 20.092], [-10.801, 8.262, 20.028], [-7.486, 5.82, 20.09], [-18.861, 10.575, 20.04], [-15.396, 8.148, 19.837], [-12.394, 5.844, 20.081], [-23.835, 10.532, 20.074], [-20.469, 8.142, 19.893], [-17.228, 5.893, 19.847], [-25.466, 8.152, 20.158], [-22.1, 5.806, 20.01], [-9.906, 9.37, 21.931], [-14.798, 9.388, 21.996], [-11.519, 7.028, 21.993], [-8.351, 11.752, 21.99], [-19.659, 9.377, 21.98], [-16.41, 7.037, 21.974], [-13.165, 11.741, 22.013], [-24.527, 9.41, 21.996], [-21.295, 7.029, 21.957], [-18.021, 11.746, 21.952], [-26.162, 7.026, 22.008], [-22.93, 11.744, 21.938], [-7.514, 9.384, 22.009], [-12.344, 9.413, 21.998], [-9.134, 7.033, 21.943], [-25.351, 11.754, 22.017], [-17.175, 9.366, 21.917], [-13.986, 7.046, 22.028], [-10.728, 11.754, 21.959], [-22.092, 9.361, 21.926], [-18.844, 7.036, 21.958], [-15.639, 11.758, 21.985], [-23.703, 7.037, 21.935], [-20.482, 11.731, 21.968], [-8.305, 8.206, 23.986], [-13.174, 8.206, 23.986], [-9.928, 5.85, 23.986], [-26.158, 10.562, 23.986], [-18.043, 8.206, 23.986], [-14.797, 5.85, 23.986], [-11.551, 10.562, 23.986], [-22.912, 8.206, 23.986], [-19.666, 5.85, 23.986], [-16.42, 10.562, 23.986], [-24.536, 5.85, 23.986], [-21.289, 10.562, 23.986], [-9.116, 10.562, 23.986], [-13.986, 10.562, 23.986], [-10.739, 8.206, 23.986], [-7.493, 5.85, 23.986], [-18.855, 10.562, 23.986], [-15.608, 8.206, 23.986], [-12.362, 5.85, 23.986], [-23.724, 10.562, 23.986], [-20.478, 8.206, 23.986], [-17.232, 5.85, 23.986], [-25.347, 8.206, 23.986], [-22.101, 5.85, 23.986], [-9.928, 9.384, 26.068], [-14.797, 9.384, 26.068], [-11.551, 7.028, 26.068], [-8.305, 11.74, 26.068], [-19.666, 9.384, 26.068], [-16.42, 7.028, 26.068], [-13.174, 11.74, 26.068], [-24.536, 9.384, 26.068], [-21.289, 7.028, 26.068], [-18.043, 11.74, 26.068], [-26.158, 7.028, 26.068], [-22.912, 11.74, 26.068], [-7.493, 9.384, 26.068], [-12.362, 9.384, 26.068], [-9.116, 7.028, 26.068], [-25.347, 11.74, 26.068], [-17.232, 9.384, 26.068], [-13.986, 7.028, 26.068], [-10.739, 11.74, 26.068], [-22.101, 9.384, 26.068], [-18.855, 7.028, 26.068], [-15.608, 11.74, 26.068], [-23.724, 7.028, 26.068], [-20.478, 11.74, 26.068]]}, "structure_relaxed_by_DFT": {"cell_angstrom": [[0.0, 7.067, 0.0], [-19.477, 0.0, 0.0], [0.0, 0.0, 31.568]], "elements": ["O", "O", "O", "O", "O", "O", "O", "O", "O", "P", "P", "P", "La", "La", "La", "O", "O", "O", "O", "O", "O", "La", "La", "La", "P", "P", "P", "O", "O", "O", "O", "O", "O", "O", "O", "O", "O", "O", "O", "O", "O", "O", "O", "O", "O", "P", "P", "P", "La", "La", "La", "O", "O", "O", "O", "O", "O", "La", "La", "La", "P", "P", "P", "O", "O", "O", "O", "O", "O", "O", "O", "O", "O", "O", "O", "O", "O", "O", "O", "O", "O", "P", "P", "P", "La", "La", "La", "O", "O", "O", "O", "O", "O", "La", "La", "La", "P", "P", "P", "O", "O", "O", "O", "O", "O", "O", "O", "O", "O", "O", "O", "O", "O", "O", "O", "O", "O", "P", "P", "P", "La", "La", "La", "O", "O", "O", "O", "O", "O", "La", "La", "La", "P", "P", "P", "O", "O", "O", "O", "O", "O", "O", "O", "O", "Cr", "Cr", "Cr", "Cr", "Cr", "Cr", "Cr", "Cr", "Cr", "Cr", "Cr", "Cr", "Cr", "Cr", "Cr", "Cr", "Cr", "Cr", "Cr", "Cr", "Cr", "Cr", "Cr", "Cr", "Cr", "Cr", "Cr", "Cr", "Cr", "Cr", "Cr", "Cr", "Cr", "Cr", "Cr", "Cr", "Cr", "Cr", "Cr", "Cr", "Cr", "Cr", "Cr", "Cr", "Cr", "Cr", "Cr", "Cr", "Cr", "Cr", "Cr", "Cr", "Cr", "Cr", "Cr", "Cr", "Cr", "Cr", "Cr", "Cr", "Cr", "Cr", "Cr", "Cr", "Cr", "Cr", "Cr", "Cr", "Cr", "Cr", "Cr", "Cr", "Cr", "Cr", "Cr", "Cr", "Cr", "Cr", "Cr", "Cr", "Cr", "Cr", "Cr", "Cr", "Cr", "Cr", "Cr", "Cr", "Cr", "Cr", "Cr", "Cr", "Cr", "Cr", "Cr", "Cr"], "positions_angstrom": [[-9.239, 4.569, 5.5], [-2.747, 4.569, 5.5], [-15.731, 4.569, 5.5], [-11.326, 5.979, 6.173], [-4.834, 5.979, 6.173], [-17.819, 5.979, 6.173], [-9.364, 1.461, 6.116], [-2.872, 1.461, 6.116], [-15.857, 1.461, 6.116], [-10.376, 4.799, 6.497], [-3.884, 4.799, 6.497], [-16.868, 4.799, 6.497], [-7.214, 4.774, 6.806], [-0.722, 4.774, 6.806], [-13.706, 4.774, 6.806], [-7.358, 0.094, 6.893], [-0.865, 0.094, 6.893], [-13.85, 0.094, 6.893], [-11.381, 3.61, 6.661], [-4.889, 3.61, 6.661], [-17.873, 3.61, 6.661], [-11.499, 1.177, 7.192], [-5.006, 1.177, 7.192], [-17.991, 1.177, 7.192], [-8.37, 1.218, 7.222], [-1.877, 1.218, 7.222], [-14.862, 1.218, 7.222], [-9.584, 5.051, 7.824], [-3.092, 5.051, 7.824], [-16.076, 5.051, 7.824], [-7.445, 2.432, 7.559], [-0.953, 2.432, 7.559], [-13.938, 2.432, 7.559], [-9.191, 0.913, 8.509], [-2.699, 0.913, 8.509], [-15.684, 0.913, 8.509], [-11.841, 6.437, 8.881], [-5.349, 6.437, 8.881], [-18.333, 6.437, 8.881], [-7.199, 4.799, 9.354], [-0.707, 4.799, 9.354], [-13.692, 4.799, 9.354], [-11.81, 2.118, 9.42], [-5.318, 2.118, 9.42], [-18.302, 2.118, 9.42], [-12.818, 5.946, 9.961], [-6.325, 5.946, 9.961], [-19.31, 5.946, 9.961], [-9.619, 5.952, 10.063], [-3.127, 5.952, 10.063], [-16.112, 5.952, 10.063], [-9.879, 3.492, 10.309], [-3.387, 3.492, 10.309], [-16.372, 3.492, 10.309], [-7.325, 7.02, 10.408], [-0.832, 7.02, 10.408], [-13.817, 7.02, 10.408], [-7.633, 2.402, 10.437], [-1.141, 2.402, 10.437], [-14.126, 2.402, 10.437], [-10.909, 2.398, 10.63], [-4.416, 2.398, 10.63], [-17.401, 2.398, 10.63], [-11.915, 5.467, 11.097], [-5.423, 5.467, 11.097], [-18.407, 5.467, 11.097], [-10.082, 1.175, 11.101], [-3.589, 1.175, 11.101], [-16.574, 1.175, 11.101], [-11.887, 2.762, 11.758], [-5.395, 2.762, 11.758], [-18.379, 2.762, 11.758], [-7.851, 4.293, 12.101], [-1.378, 4.313, 12.076], [-14.324, 4.298, 12.089], [-9.685, 5.869, 12.75], [-3.222, 5.868, 12.754], [-16.157, 5.89, 12.701], [-7.84, 1.528, 12.747], [-1.384, 1.532, 12.693], [-14.332, 1.531, 12.747], [-8.817, 4.679, 13.242], [-2.337, 4.679, 13.226], [-15.298, 4.7, 13.216], [-12.103, 4.667, 13.405], [-5.622, 4.651, 13.398], [-18.599, 4.68, 13.378], [-12.42, 0.062, 13.56], [-5.941, 0.044, 13.584], [-18.929, 0.079, 13.502], [-9.817, 3.569, 13.614], [-3.332, 3.564, 13.597], [-16.309, 3.598, 13.571], [-10.138, 1.115, 13.776], [-3.662, 1.107, 13.755], [-16.625, 1.124, 13.708], [-6.944, 1.16, 13.934], [-0.468, 1.172, 13.863], [-13.42, 1.171, 13.924], [-7.893, 5.037, 14.413], [-1.413, 5.041, 14.391], [-14.389, 5.075, 14.392], [-12.545, 2.359, 14.413], [-6.07, 2.343, 14.438], [-19.107, 2.379, 14.366], [-7.945, 0.776, 15.047], [-1.451, 0.772, 14.983], [-14.389, 0.802, 15.07], [-10.425, 6.168, 15.417], [-3.867, 6.161, 15.493], [-16.896, 6.214, 15.333], [-12.195, 4.626, 16.274], [-5.703, 4.667, 16.288], [-18.761, 4.758, 16.125], [-10.399, 1.925, 16.141], [-3.799, 1.906, 16.082], [-16.896, 2.047, 15.928], [-11.357, 5.884, 16.612], [-4.863, 5.923, 16.643], [-17.878, 5.982, 16.495], [-8.148, 5.926, 16.722], [-1.634, 5.963, 16.681], [-14.692, 5.935, 16.738], [-8.497, 3.474, 16.784], [-1.98, 3.528, 16.791], [-14.922, 3.465, 16.669], [-12.397, 6.994, 16.831], [-5.891, 7.058, 16.748], [-18.876, 7.126, 16.672], [-12.748, 2.323, 17.066], [-6.153, 2.369, 17.137], [-19.159, 2.446, 16.947], [-9.438, 2.364, 17.235], [-2.853, 2.341, 17.188], [-15.998, 2.46, 17.09], [-10.419, 5.724, 17.825], [-4.031, 5.78, 17.942], [-17.0, 5.774, 17.729], [-8.525, 1.207, 17.735], [-1.864, 1.237, 17.674], [-15.268, 1.228, 17.687], [-10.373, 2.768, 18.438], [-3.812, 2.64, 18.367], [-16.994, 3.058, 18.109], [-8.211, 8.124, 19.816], [-13.15, 8.28, 20.161], [-9.94, 5.858, 19.862], [-26.195, 10.585, 20.118], [-18.032, 8.173, 20.103], [-14.79, 5.862, 20.139], [-11.586, 10.623, 20.047], [-22.96, 8.282, 20.072], [-19.694, 5.824, 19.988], [-16.394, 10.522, 20.03], [-24.592, 5.936, 19.859], [-21.259, 10.605, 20.089], [-9.101, 10.528, 20.095], [-13.964, 10.623, 20.065], [-10.716, 8.247, 20.082], [-7.506, 5.822, 20.087], [-18.868, 10.548, 20.062], [-15.488, 8.16, 19.801], [-12.42, 5.917, 20.026], [-23.829, 10.62, 20.085], [-20.491, 8.179, 19.828], [-17.2, 5.858, 19.764], [-25.386, 8.247, 20.185], [-22.15, 5.877, 20.012], [-9.928, 9.398, 22.163], [-14.814, 9.414, 22.17], [-11.54, 7.04, 22.16], [-8.336, 11.771, 22.167], [-19.68, 9.391, 22.144], [-16.421, 7.044, 22.155], [-13.173, 11.764, 22.172], [-24.554, 9.426, 22.199], [-21.309, 7.059, 22.118], [-18.042, 11.759, 22.133], [-26.178, 7.046, 22.161], [-22.945, 11.785, 22.145], [-7.521, 9.405, 22.187], [-12.364, 9.423, 22.183], [-9.122, 7.048, 22.136], [-25.362, 11.776, 22.177], [-17.219, 9.39, 22.147], [-14.002, 7.066, 22.179], [-10.748, 11.774, 22.137], [-22.113, 9.409, 22.154], [-18.862, 7.039, 22.11], [-15.632, 11.767, 22.162], [-23.741, 7.053, 22.166], [-20.492, 11.768, 22.137], [-8.317, 8.231, 24.276], [-13.186, 8.231, 24.276], [-9.94, 5.875, 24.276], [-26.171, 10.587, 24.276], [-18.056, 8.231, 24.276], [-14.809, 5.875, 24.276], [-11.563, 10.587, 24.276], [-22.925, 8.231, 24.276], [-19.679, 5.875, 24.276], [-16.432, 10.587, 24.276], [-24.548, 5.875, 24.276], [-21.302, 10.587, 24.276], [-9.129, 10.587, 24.276], [-13.998, 10.587, 24.276], [-10.752, 8.231, 24.276], [-7.506, 5.875, 24.276], [-18.867, 10.587, 24.276], [-15.621, 8.231, 24.276], [-12.375, 5.875, 24.276], [-23.736, 10.587, 24.276], [-20.49, 8.231, 24.276], [-17.244, 5.875, 24.276], [-25.359, 8.231, 24.276], [-22.113, 5.875, 24.276], [-9.94, 9.409, 26.358], [-14.809, 9.409, 26.358], [-11.563, 7.053, 26.358], [-8.317, 11.764, 26.358], [-19.679, 9.409, 26.358], [-16.432, 7.053, 26.358], [-13.186, 11.764, 26.358], [-24.548, 9.409, 26.358], [-21.302, 7.053, 26.358], [-18.056, 11.764, 26.358], [-26.171, 7.053, 26.358], [-22.925, 11.764, 26.358], [-7.506, 9.409, 26.359], [-12.375, 9.409, 26.359], [-9.129, 7.053, 26.359], [-25.359, 11.764, 26.359], [-17.244, 9.409, 26.359], [-13.998, 7.053, 26.359], [-10.752, 11.764, 26.359], [-22.113, 9.409, 26.359], [-18.867, 7.053, 26.359], [-15.621, 11.764, 26.359], [-23.736, 7.053, 26.359], [-20.49, 11.764, 26.359]]}, "run_times": ["search of a film's placings with PET-MAD (240 atoms): 325 s on 16 vCPUs (AMD EPYC).", "r²SCAN+rVV10 relaxation of a slab in our DFT code, 3 runs (96 to 240 atoms): 142 to 2,624 s each on 60 vCPUs (AMD EPYC, Intel Xeon).", "r²SCAN+rVV10 relaxation of a slab in our DFT code, 2 runs (144 atoms): 367 to 1,594 s each on 16 vCPUs (AMD EPYC, Intel Xeon).", "r²SCAN+rVV10 levels of a slab in our DFT code (240 atoms): 474 s on 60 vCPUs (AMD EPYC)."]}